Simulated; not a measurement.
{"subject": "A step of wet etching: the Si–O bond of Si(OH)₂F–OSiH₃, attacked in water by NH₂O⁻, with 3 further water molecules", "context": "The cluster is a free molecule that stands for one site of SiO₂, with no lattice to hold it. The etchant is met in alkalis with hydroxylamine. Clusters and etchants are crossed systematically, so this needn't be a workable etch, and one step's rate isn't a film's etch rate.", "cluster_smiles": "O[Si:1](O)(F)[O:2][SiH3]", "etchant_smiles": "[O-:3]N", "numbered_atoms": "1 is the centre, 2 leaves it, and 3 or an atom like it attacks. Protons on N, O, S and halogens are free to move, so the names are of the starting forms.", "total_charge": -1, "method": {"search": "A learned potential (OrbMol-v2), with a correction for the solvent that we fitted to DFT, searched at random for the complexes, intermediates and saddles, with protons passing directly or by way of the other molecules. It kept only paths on which the named etchant breaks the named bond, though a water may bind the centre too, and which leave the cluster's other bonds whole. So an attack by another of the molecules, on another bond or on a capping group may be faster. Most of that search ran on a quicker network that we taught to copy the potential, which then refined the lowest. All structures are closed shells, so no path by way of radicals, or of the solid's own electrons and holes, was searched.", "structures_and_vibrations": "B3LYP-D4 in PySCF, in a C-PCM continuum of water with SMD's radii (but at least 2 Å for metals), then converged the lowest candidates, followed each saddle downhill to both its ends by relaxations in short steps, and gave the vibrations, by differences of its forces. Its basis is def2-SVP on H to F, and def2-TZVP on heavier atoms without the main groups' f functions, with diffuse functions on N, chalcogens and halogens. Every structure, vibration and energy here is from DFT or beyond. ", "energies": "Final energies are single points by PySCF, in the def2-TZVPD basis with density fitting, in SMD's continuum of water at 25 °C, with SMD18's radii for Br and I and at least 2 Å for each metal. Elements past Kr have def2's scalar-relativistic core potentials, and there is no other relativity, no spin–orbit coupling and no counterpoise correction. The second continuum is C-PCM, with 1.2 times the van der Waals radii (1.32 Å for H, and at least 2.4 Å for metals) and no surface tensions. The values in a vacuum are on the same structures. There most ions with two or more negative charges don't bind their last electrons, which only the basis holds in. CCSD(T) is a composite estimate of its basis limit in a vacuum, with ωB97M-V's solvation energy added: Hartree–Fock in quadruple zeta, MP2's correlation extrapolated from triple and quadruple zeta (both by PySCF), and Psi4's DLPNO-CCSD(T) less its local MP2 in triple zeta, with its normal cut-offs, but for a tight one on pairs and looser ones on triples. The bases are jun-cc-pV(n+d)Z for H, B to F and Al to Cl, cc-pwCVnZ for the d block, and aug-cc-pwCVnZ less its highest diffuse shell for the heavier p block, with core potentials from Cu on. The d block's outer cores and the heavier p block's d shells are correlated, and other cores are frozen. On 14 small reactions of ours, the local approximation was 0.014 eV (0.6% of their mean size) from canonical CCSD(T) on average, and at most 0.04 eV (3%), and bound every complex a little too weakly.", "charges_and_bond_orders": "Charges, Wiberg's bond orders (both in intrinsic atomic orbitals) and frontier levels are ωB97M-V's in SMD. Atoms are numbered by their lines in that point's own structure, and angles are in degrees.", "free_energies": "A free energy adds to each method's energy the zero-point and thermal terms of a rigid rotor and harmonic oscillator, with Grimme's free-rotor entropy for soft modes, at 1 mol/L. Each state is the lowest arrangement that was found for it, with no symmetry number or entropy of conformers, so values are for one bond. Changes of conformer and of hydrogen bonds, the moves of protons away from an intermediate's centre or within the reactants' and products' complexes, and a metal's uptake of water are all taken to be fast.", "barriers_and_rates": "The barrier is the largest rise in free energy along the path, from the separate reactants, their complex, or any intermediate that is reached before that rise's top. B3LYP-D4, with estimated thermal terms, judges which minima off the path are so reached. But where such a minimum seemed deep enough to raise the barrier, and its way in lay within about 30 kJ/mol of that top, ωB97M-V at 25 °C settles it for all methods. Every method's barrier is along the path that is lowest by ωB97M-V, which needn't be its own lowest. Rates are Eyring's, with no tunnelling or recrossing. The continuum is that of pure water at 25 °C at every temperature, which is a rough stand-in for a hot or concentrated bath, and its own entropy is counted in the energy. Bringing molecules together costs a gas's entropy here, so a barrier from the separate reactants probably grows too fast with temperature, by roughly 15 kJ/mol in 100 K, and these rates give no reliable activation energy."}, "known_errors": "These calculations missed their check against measurements, in every method. On 31 measured rates of molecules in water, ωB97M-V's barriers are 13 kJ/mol (17%) off on average, which is over a hundredfold in rate. It orders 49 of 53 clearly different pairs of molecules' rates rightly, but its differences are about as far off as the measured ones are large. Against 19 etch rates of Si, Ge and their compounds, each taken as one site's barrier, it's 27 kJ/mol (30%) off, and orders only 16 of 21 clear pairs rightly, so it doesn't predict selectivities. Its 22 activation energies are 30 kJ/mol (51%) too low on average. No molecule tested an oxidation, fluoride's attack on Si, or any bond of Si or Ge but Si–O, and nothing tested HfO₂, ZrO₂, a low-k film or any III–V compound but AlN. For Si–O bonds, ωB97M-V's barriers are 13 kJ/mol (19%) too high on average for four methylsiloxanes with H₃O⁺ and OH⁻, but 30 (30%) too low against six etch rates of silica. In our own tests, three new searches in place of the one, with an earlier and less thorough way of following them up, moved 102 barriers by 4 kJ/mol (6%) on average, 13 of them by over 10, and by at most 26. Converging and vibrating the structures again in a triple-zeta basis on every atom moved 21 smaller cases' barriers by 1.2 kJ/mol (1.4%) on average, and by at most 4. The forces leave out the grid's response. Adding it, on a finer grid, moved 34 structures' free energies by 0.3 kJ/mol on average (0.4% of a typical barrier), and by at most 3.", "separate_reactants": {"about": "The zero of every level is the cluster alone at 1 mol/L, and the etchant together with its waters at 1 mol/L, each in the continuum. The etchant's waters are arranged as in a further search, for forms with fewer hydrogen bonds, whose softer vibrations lower the free energy. ", "cluster": {"centre": "Si2", "centre's_charge": 2.03, "centre's_neighbours": [{"atoms": "Si2–O5", "group": "O(Si), which leaves", "length_ang": 1.601, "bond_order": 0.75, "charge": -1.02, "hydrogen_bonds_accepted": 0}, {"atoms": "Si2–O1", "group": "OH", "length_ang": 1.622, "bond_order": 0.77, "charge": -0.91, "hydrogen_bonds_accepted": 0, "angle_from_the_leaving_atom": 113}, {"atoms": "Si2–O3", "group": "OH", "length_ang": 1.62, "bond_order": 0.77, "charge": -0.91, "hydrogen_bonds_accepted": 0, "angle_from_the_leaving_atom": 109}, {"atoms": "Si2–F4", "group": "F", "length_ang": 1.611, "bond_order": 0.62, "charge": -0.59, "hydrogen_bonds_accepted": 0, "angle_from_the_leaving_atom": 107}], "highest_filled_eV": -11.373, "lowest_empty_eV": 0.613, "imaginary_modes_counted_as_real_per_cm": ["38i"]}, "etchant_with_its_waters": {"molecules": "H₂NO⁻ + 3 H₂O", "highest_filled_eV": -8.154, "imaginary_modes_counted_as_real_per_cm": ["20i"]}}, "mechanism": "associative: the centre takes a new group, and the bond breaks afterwards", "lowest_path_found": [{"point": "the reactants' complex", "molecules": "Si₂H₄O₃F⁻ + H₃NO + 3 H₂O", "free_energy_at_25_C_kJ_per_mol": {"ωB97M-V": -34.0, "PBE0-D3(BJ)": -37.1, "r²SCAN-D4": -37.3, "LC-ωPBE-D3(BJ)": -31.4, "CCSD(T)": -30.7, "ωB97M-V in C-PCM": -39.9}, "energy_without_thermal_terms_by_ωB97M-V_kJ_per_mol": -112.2, "centre": "Si2", "centre's_charge": 1.93, "centre's_neighbours": [{"atoms": "Si2–O5", "group": "O(Si), which leaves", "length_ang": 1.639, "bond_order": 0.69, "charge": -1.02, "hydrogen_bonds_accepted": 0}, {"atoms": "Si2–O1", "group": "O", "length_ang": 1.582, "bond_order": 0.93, "charge": -1.05, "hydrogen_bonds_accepted": 3, "angle_from_the_leaving_atom": 113}, {"atoms": "Si2–O3", "group": "OH", "length_ang": 1.636, "bond_order": 0.76, "charge": -0.95, "hydrogen_bonds_accepted": 0, "angle_from_the_leaving_atom": 109}, {"atoms": "Si2–F4", "group": "F", "length_ang": 1.627, "bond_order": 0.59, "charge": -0.6, "hydrogen_bonds_accepted": 0, "angle_from_the_leaving_atom": 103}], "imaginary_modes_counted_as_real_per_cm": ["21i"]}, {"point": "saddle 1", "what": "Between the two ends of its descents, Si2–O7 forms.", "unstable_mode_per_cm": "168i", "that_mode_mostly_changes": ["Si2–O7"], "free_energy_at_25_C_kJ_per_mol": {"ωB97M-V": 3.7, "PBE0-D3(BJ)": 5.4, "r²SCAN-D4": -0.8, "LC-ωPBE-D3(BJ)": 9.5, "CCSD(T)": 9.6, "ωB97M-V in C-PCM": 1.8}, "energy_without_thermal_terms_by_ωB97M-V_kJ_per_mol": -84.7, "centre": "Si2", "centre's_charge": 1.93, "centre's_neighbours": [{"atoms": "Si2–O5", "group": "O(Si), which leaves", "length_ang": 1.643, "bond_order": 0.69, "charge": -1.02, "hydrogen_bonds_accepted": 0}, {"atoms": "Si2–O1", "group": "OH", "length_ang": 1.634, "bond_order": 0.78, "charge": -0.96, "hydrogen_bonds_accepted": 0, "angle_from_the_leaving_atom": 118}, {"atoms": "Si2–O3", "group": "OH", "length_ang": 1.642, "bond_order": 0.75, "charge": -0.93, "hydrogen_bonds_accepted": 0, "angle_from_the_leaving_atom": 117}, {"atoms": "Si2–F4", "group": "F", "length_ang": 1.655, "bond_order": 0.55, "charge": -0.63, "hydrogen_bonds_accepted": 0, "angle_from_the_leaving_atom": 97}, {"atoms": "Si2–O7", "group": "O(N)", "length_ang": 2.334, "bond_order": 0.22, "charge": -0.63, "hydrogen_bonds_accepted": 2, "angle_from_the_leaving_atom": 83}]}, {"point": "intermediate 1", "what": "an adduct", "molecules": "Si₂H₇NO₄F⁻ + 3 H₂O", "free_energy_at_25_C_kJ_per_mol": {"ωB97M-V": -27.2, "PBE0-D3(BJ)": -19.0, "r²SCAN-D4": -24.3, "LC-ωPBE-D3(BJ)": -21.1, "CCSD(T)": -22.0, "ωB97M-V in C-PCM": -29.2}, "energy_without_thermal_terms_by_ωB97M-V_kJ_per_mol": -115.7, "centre": "Si2", "centre's_charge": 1.89, "centre's_neighbours": [{"atoms": "Si2–O5", "group": "O(Si), which leaves", "length_ang": 1.668, "bond_order": 0.66, "charge": -1.03, "hydrogen_bonds_accepted": 0}, {"atoms": "Si2–O1", "group": "OH", "length_ang": 1.687, "bond_order": 0.67, "charge": -0.89, "hydrogen_bonds_accepted": 1, "angle_from_the_leaving_atom": 120}, {"atoms": "Si2–O3", "group": "OH", "length_ang": 1.677, "bond_order": 0.71, "charge": -0.92, "hydrogen_bonds_accepted": 0, "angle_from_the_leaving_atom": 121}, {"atoms": "Si2–F4", "group": "F", "length_ang": 1.749, "bond_order": 0.47, "charge": -0.65, "hydrogen_bonds_accepted": 0, "angle_from_the_leaving_atom": 91}, {"atoms": "Si2–O7", "group": "O(N)", "length_ang": 1.772, "bond_order": 0.52, "charge": -0.63, "hydrogen_bonds_accepted": 1, "angle_from_the_leaving_atom": 88}]}, {"point": "saddle 2", "what": "Between the two ends of its descents, Si2–O5 breaks.", "unstable_mode_per_cm": "110i", "that_mode_mostly_changes": ["Si2–O5"], "free_energy_at_25_C_kJ_per_mol": {"ωB97M-V": 28.9, "PBE0-D3(BJ)": 32.7, "r²SCAN-D4": 25.5, "LC-ωPBE-D3(BJ)": 36.9, "CCSD(T)": 36.6, "ωB97M-V in C-PCM": 23.0}, "energy_without_thermal_terms_by_ωB97M-V_kJ_per_mol": -53.2, "centre": "Si2", "centre's_charge": 1.94, "centre's_neighbours": [{"atoms": "Si2–O5", "group": "O(Si), which leaves", "length_ang": 2.426, "bond_order": 0.18, "charge": -1.03, "hydrogen_bonds_accepted": 2}, {"atoms": "Si2–O1", "group": "OH", "length_ang": 1.625, "bond_order": 0.79, "charge": -0.92, "hydrogen_bonds_accepted": 0, "angle_from_the_leaving_atom": 84}, {"atoms": "Si2–O3", "group": "OH", "length_ang": 1.633, "bond_order": 0.77, "charge": -0.91, "hydrogen_bonds_accepted": 1, "angle_from_the_leaving_atom": 84}, {"atoms": "Si2–F4", "group": "F", "length_ang": 1.645, "bond_order": 0.56, "charge": -0.62, "hydrogen_bonds_accepted": 0, "angle_from_the_leaving_atom": 178}, {"atoms": "Si2–O7", "group": "O(N)", "length_ang": 1.669, "bond_order": 0.66, "charge": -0.64, "hydrogen_bonds_accepted": 0, "angle_from_the_leaving_atom": 79}]}, {"point": "the products' complex", "molecules": "SiH₄NO₃F + SiH₃O⁻ + 3 H₂O", "free_energy_at_25_C_kJ_per_mol": {"ωB97M-V": -7.0, "PBE0-D3(BJ)": -13.8, "r²SCAN-D4": -19.3, "LC-ωPBE-D3(BJ)": -1.7, "CCSD(T)": -2.4, "ωB97M-V in C-PCM": -15.6}, "energy_without_thermal_terms_by_ωB97M-V_kJ_per_mol": -89.6, "centre": "Si2", "centre's_charge": 1.99, "centre's_neighbours": [{"atoms": "Si2–O5", "group": "O(Si), which leaves", "length_ang": 3.628, "bond_order": 0, "charge": -1.02, "hydrogen_bonds_accepted": 3}, {"atoms": "Si2–O1", "group": "OH", "length_ang": 1.616, "bond_order": 0.8, "charge": -0.95, "hydrogen_bonds_accepted": 0}, {"atoms": "Si2–O3", "group": "OH", "length_ang": 1.601, "bond_order": 0.84, "charge": -0.97, "hydrogen_bonds_accepted": 0}, {"atoms": "Si2–F4", "group": "F", "length_ang": 1.612, "bond_order": 0.61, "charge": -0.59, "hydrogen_bonds_accepted": 0}, {"atoms": "Si2–O7", "group": "O(N)", "length_ang": 1.66, "bond_order": 0.67, "charge": -0.67, "hydrogen_bonds_accepted": 0}]}], "barrier": {"at_25_C_kJ_per_mol": {"ωB97M-V": 62.8, "PBE0-D3(BJ)": 69.7, "r²SCAN-D4": 62.8, "LC-ωPBE-D3(BJ)": 68.4, "CCSD(T)": 67.3, "ωB97M-V in C-PCM": 62.9}, "range_over_the_methods_kJ_per_mol": 6.9, "that_range_as_percent_of_ωB97M-V's_barrier": 11, "by_ωB97M-V_it_runs": "from the reactants' complex to saddle 2", "its_parts_by_ωB97M-V_kJ_per_mol": {"energy_in_a_vacuum": 56.5, "the_continuum": 2.5, "zero_point_energy": -2.7, "thermal_enthalpy": -4.0, "minus_T_times_entropy": 10.5}, "the_same_rise_by_the_structures'_B3LYP-D4_kJ_per_mol": 76.4}, "rates": [{"celsius": 25, "barrier_by_ωB97M-V_kJ_per_mol": 62.8, "log10_of_the_rate_per_second_with_1_mol_per_L_of_etchant": {"ωB97M-V": 1.8, "PBE0-D3(BJ)": 0.6, "r²SCAN-D4": 1.8, "LC-ωPBE-D3(BJ)": 0.8, "CCSD(T)": 1.0, "ωB97M-V in C-PCM": 1.8}, "log10_of_the_dilute_rate_constant_from_the_separate_reactants_by_ωB97M-V_L_per_mol_s": 7.7}, {"celsius": 80, "barrier_by_ωB97M-V_kJ_per_mol": 64.0, "log10_of_the_rate_per_second_with_1_mol_per_L_of_etchant": {"ωB97M-V": 3.4, "PBE0-D3(BJ)": 2.4, "r²SCAN-D4": 3.4, "LC-ωPBE-D3(BJ)": 2.6, "CCSD(T)": 2.7, "ωB97M-V in C-PCM": 3.4}}], "other_minima": [{"point": "intermediate 2", "what": "an adduct", "molecules": "Si₂H₆O₄F⁻ + H₃NO + 2 H₂O", "free_energy_at_25_C_kJ_per_mol": {"ωB97M-V": -30.9, "PBE0-D3(BJ)": -23.6, "r²SCAN-D4": -27.6, "LC-ωPBE-D3(BJ)": -25.9, "CCSD(T)": -25.0, "ωB97M-V in C-PCM": -35.9}, "energy_without_thermal_terms_by_ωB97M-V_kJ_per_mol": -116.4, "centre": "Si2", "centre's_charge": 1.89, "centre's_neighbours": [{"atoms": "Si2–O5", "group": "O(Si), which leaves", "length_ang": 1.716, "bond_order": 0.57, "charge": -1.04, "hydrogen_bonds_accepted": 0}, {"atoms": "Si2–O1", "group": "OH", "length_ang": 1.67, "bond_order": 0.7, "charge": -0.91, "hydrogen_bonds_accepted": 1, "angle_from_the_leaving_atom": 92}, {"atoms": "Si2–O3", "group": "OH", "length_ang": 1.691, "bond_order": 0.66, "charge": -0.89, "hydrogen_bonds_accepted": 1, "angle_from_the_leaving_atom": 92}, {"atoms": "Si2–F4", "group": "F", "length_ang": 1.826, "bond_order": 0.41, "charge": -0.64, "hydrogen_bonds_accepted": 1, "angle_from_the_leaving_atom": 179}, {"atoms": "Si2–O11", "group": "OH", "length_ang": 1.681, "bond_order": 0.7, "charge": -0.92, "hydrogen_bonds_accepted": 0, "angle_from_the_leaving_atom": 93}], "imaginary_modes_counted_as_real_per_cm": ["12i"]}], "ways_into_side_wells": [{"from": "the reactants' complex", "to": "intermediate 2", "point": "saddle 3", "what": "Between the two ends of its descents, Si2–O11 forms, H12 moves from O7 to O1 and H19 moves from O11 to N8.", "unstable_mode_per_cm": "803i", "that_mode_mostly_changes": ["O11–H19", "N8–H19"], "free_energy_at_25_C_kJ_per_mol": {"ωB97M-V": 13.9, "PBE0-D3(BJ)": 9.7, "r²SCAN-D4": 1.5, "LC-ωPBE-D3(BJ)": 9.7, "CCSD(T)": 25.7, "ωB97M-V in C-PCM": 13.1}, "energy_without_thermal_terms_by_ωB97M-V_kJ_per_mol": -55.1, "centre": "Si2", "centre's_charge": 1.86, "centre's_neighbours": [{"atoms": "Si2–O5", "group": "O(Si), which leaves", "length_ang": 1.681, "bond_order": 0.65, "charge": -1.03, "hydrogen_bonds_accepted": 0}, {"atoms": "Si2–O1", "group": "O", "length_ang": 1.622, "bond_order": 0.83, "charge": -1.02, "hydrogen_bonds_accepted": 3, "angle_from_the_leaving_atom": 119}, {"atoms": "Si2–O3", "group": "OH", "length_ang": 1.683, "bond_order": 0.69, "charge": -0.93, "hydrogen_bonds_accepted": 0, "angle_from_the_leaving_atom": 121}, {"atoms": "Si2–F4", "group": "F", "length_ang": 1.754, "bond_order": 0.46, "charge": -0.65, "hydrogen_bonds_accepted": 0, "angle_from_the_leaving_atom": 90}, {"atoms": "Si2–O11", "group": "OH₂", "length_ang": 1.892, "bond_order": 0.41, "charge": -0.8, "hydrogen_bonds_accepted": 0, "angle_from_the_leaving_atom": 87}], "other_changing_bonds": [{"atoms": "O1–H12", "length_ang": 1.455, "bond_order": 0.24}, {"atoms": "O7–H12", "length_ang": 1.051, "bond_order": 0.61}, {"atoms": "N8–H19", "length_ang": 1.286, "bond_order": 0.44}, {"atoms": "O11–H19", "length_ang": 1.216, "bond_order": 0.41}]}], "net_reaction": {"about": "That bond's reaction with the neutral reagent, between separate molecules in the continuum with no explicit water, each at 1 mol/L but for water, which is pure. Against eight measured equilibria, ωB97M-V's net reactions are 28 kJ/mol (109%) too favourable for the four in which HF replaces a borate's OH, and 6 (47%) off on average for the rest.", "smiles": "NO + O[Si](O)(F)O[SiH3] >> NO[Si](O)(O)F + O[SiH3]", "free_energy_at_25_C_kJ_per_mol": {"ωB97M-V": 19.0, "PBE0-D3(BJ)": 20.8, "r²SCAN-D4": 17.4, "LC-ωPBE-D3(BJ)": 22.9, "CCSD(T)": 20.1, "ωB97M-V in C-PCM": 22.5}, "energy_without_thermal_terms_by_ωB97M-V_kJ_per_mol": 20.4}, "other_saddles_or_held_points": {"about": "These are the structures' own B3LYP-D4 energies, with no thermal terms, above the reactants' complex. None is on the paths above.", "list": [{"between": ["intermediate 2", "an adduct"], "is_a_saddle": true, "energy_kJ_per_mol": 78.1, "changing_bonds_ang": ["Si–O 2.47"]}, {"between": ["the products' complex", "an adduct"], "is_a_saddle": true, "energy_kJ_per_mol": 95.5, "changing_bonds_ang": ["Si–O 2.56"]}]}, "starts_in_the_search": 9389, "series": ["Si–OSiH₃, with OH or F on the centre, in which what changes is the number of F groups on the centre", "Si(OH)₂F–OSiH₃ with each etchant"], "structures_ang": {"the separate cluster": ["O -0.941 -0.602 2.108", "Si -0.196 0.343 1.020", "O 1.367 0.497 1.417", "F -0.907 1.789 1.046", "O -0.298 -0.211 -0.478", "Si 0.208 -0.415 -2.037", "H -1.900 -0.738 2.070", "H 1.624 0.772 2.311", "H -0.472 0.583 -2.893", "H -0.159 -1.785 -2.459", "H 1.676 -0.231 -2.105"], "the reactants' complex": ["O -0.813 0.650 0.140", "Si 0.271 0.997 1.240", "O 0.476 -0.147 2.391", "F -0.135 2.328 2.082", "O 1.733 1.388 0.611", "Si 2.637 1.416 -0.762", "O 0.046 -0.943 -1.780", "N 0.592 -2.085 -1.117", "O -2.786 -1.020 0.773", "O -1.613 2.558 -1.557", "O -0.470 -2.483 1.435", "H -0.311 -0.358 -1.048", "H 0.165 -1.058 2.128", "H 3.840 2.239 -0.495", "H 3.056 0.040 -1.127", "H 1.870 2.010 -1.883", "H 0.342 -2.884 -1.705", "H 1.612 -2.000 -1.183", "H -3.287 -0.642 1.511", "H -2.094 -0.332 0.548", "H -2.354 3.006 -1.124", "H -1.328 1.856 -0.907", "H -1.384 -2.147 1.305", "H -0.063 -2.389 0.526"], "saddle 1": ["O 2.291 -1.410 1.086", "Si 1.271 -0.427 1.900", "O -0.218 -0.938 2.366", "F 1.972 -0.573 3.393", "O 1.477 1.196 1.749", "Si 1.237 2.372 0.624", "O 0.314 -0.223 -0.218", "N 1.228 -0.771 -1.169", "O -1.302 1.181 -1.824", "O -1.683 -1.832 0.156", "O -3.438 -0.616 -1.666", "H 2.111 -1.362 0.089", "H -0.841 -1.257 1.680", "H 1.871 3.594 1.184", "H -0.202 2.662 0.424", "H 1.892 2.075 -0.671", "H 0.696 -1.366 -1.813", "H 1.594 0.005 -1.732", "H -1.504 2.039 -1.423", "H -0.714 0.717 -1.157", "H -0.905 -1.244 -0.120", "H -1.401 -2.742 -0.025", "H -2.779 0.099 -1.819", "H -2.967 -1.178 -1.013"], "intermediate 1": ["O -1.755 0.597 0.035", "Si -0.814 -0.099 -1.179", "O -1.258 -1.582 -1.825", "F -1.765 0.730 -2.390", "O 0.566 0.681 -1.698", "Si 0.884 1.812 -2.846", "O 0.190 -0.901 0.041", "N -0.440 -1.765 0.981", "O -0.384 1.782 2.182", "O 2.002 0.346 1.585", "O 1.444 -2.114 2.968", "H -2.494 1.128 -0.293", "H -1.894 -1.513 -2.551", "H 0.136 3.071 -2.600", "H 2.337 2.104 -2.775", "H 0.568 1.319 -4.210", "H -0.904 1.389 1.447", "H -0.786 -2.576 0.457", "H -1.273 -1.278 1.331", "H 0.497 1.361 2.085", "H 2.039 -0.368 2.252", "H 1.399 -0.051 0.903", "H 0.994 -2.020 3.820", "H 0.713 -2.053 2.280"], "saddle 2": ["O -0.392 -2.281 -0.689", "Si -0.442 -1.206 0.528", "O 0.893 -0.847 1.398", "F -1.154 -2.167 1.658", "O 0.550 0.288 -1.106", "Si -0.273 1.643 -1.441", "O -1.649 -0.065 0.358", "N -2.192 0.517 1.555", "O 2.853 0.516 0.045", "O 1.075 -1.512 -2.881", "O -0.273 0.568 3.653", "H 0.091 -2.067 -1.522", "H 1.637 -0.354 0.976", "H 0.546 2.527 -2.333", "H -0.592 2.474 -0.243", "H -1.551 1.406 -2.174", "H -3.103 0.066 1.687", "H -2.395 1.483 1.279", "H 3.486 -0.100 -0.353", "H 2.041 0.493 -0.553", "H 0.535 -1.376 -3.674", "H 0.933 -0.689 -2.314", "H -1.027 0.590 3.010", "H 0.403 0.091 3.138"], "the products' complex": ["O -0.589 -2.316 -0.592", "Si -1.064 -1.828 0.874", "O -1.225 -0.244 1.043", "F -2.463 -2.571 1.179", "O -0.836 1.357 -0.846", "Si -1.997 2.191 -1.599", "O -0.147 -2.479 2.095", "N 1.222 -2.027 2.097", "O 1.242 2.269 0.514", "O 0.747 -0.488 -1.922", "O 2.477 -0.217 0.241", "H -0.076 -1.665 -1.168", "H -1.100 0.421 0.245", "H -1.932 2.032 -3.084", "H -1.914 3.659 -1.326", "H -3.365 1.756 -1.183", "H 1.775 -2.889 2.079", "H 1.359 -1.628 3.032", "H 0.443 2.010 -0.034", "H 1.695 2.952 -0.003", "H 1.493 -0.425 -1.278", "H 0.151 0.264 -1.641", "H 2.106 0.680 0.413", "H 1.999 -0.817 0.864"], "intermediate 2": ["O 0.928 0.320 -0.536", "Si -0.208 0.738 0.615", "O -1.086 -0.489 1.378", "F 1.054 0.512 1.915", "O -1.418 0.943 -0.584", "Si -2.970 1.394 -0.702", "O 3.515 -0.420 1.703", "N 3.462 -0.463 0.277", "O -1.810 -2.463 -0.479", "O 0.094 -1.515 -2.355", "O -0.356 2.325 1.147", "H 1.840 0.055 -0.230", "H -0.636 -0.855 2.153", "H -3.556 0.810 -1.937", "H -3.109 2.874 -0.791", "H -3.786 0.937 0.457", "H 4.236 0.121 -0.055", "H 3.696 -1.425 0.012", "H 0.234 2.532 1.885", "H -1.619 -1.796 0.216", "H 2.623 -0.081 1.944", "H 0.402 -0.799 -1.740", "H -1.199 -2.210 -1.205", "H -0.330 -1.047 -3.090"], "saddle 3": ["O 0.355 0.373 0.723", "Si -0.371 -0.797 -0.134", "O -1.376 -1.914 0.624", "F 0.971 -1.920 -0.021", "O -0.221 -0.781 -1.809", "Si 0.931 -1.353 -2.827", "O -1.034 1.955 2.081", "N -2.332 1.629 1.631", "O 2.338 -0.316 2.317", "O 1.891 1.992 -0.730", "O -1.961 0.199 -0.382", "H -0.414 1.314 1.524", "H -0.882 -2.681 0.946", "H 2.283 -0.840 -2.488", "H 0.970 -2.837 -2.854", "H 0.581 -0.875 -4.189", "H -2.839 1.154 2.388", "H -2.830 2.504 1.431", "H -2.222 0.897 0.580", "H 1.583 -0.085 1.691", "H 1.315 1.370 -0.195", "H 2.513 1.409 -1.189", "H 2.628 -1.191 2.023", "H -1.878 0.795 -1.141"]}, "run_times": ["search by a learned potential (OrbMol-v2) plus a model of solvation (24 atoms): 685 s on 32 vCPUs (AMD EPYC).", "convergence of saddles, with the descents to their ends, by B3LYP-D4 in C-PCM water, in PySCF, 5 runs (24 atoms): 453 to 836 s each on 8 vCPUs (AMD EPYC).", "relaxation of the lowest candidates by B3LYP-D4 in C-PCM water, in PySCF, 4 runs (24 atoms): 234 to 379 s each on 8 vCPUs (AMD EPYC).", "vibrations by B3LYP-D4 in C-PCM water, in PySCF, 7 runs (24 atoms): 510 to 794 s each on 16 vCPUs (AMD EPYC, Intel Xeon).", "def2-TZVPD single points in PySCF, in four functionals in SMD water, and in ωB97M-V also in C-PCM and a vacuum, 16 runs (5 to 24 atoms): 28 to 1,046 s each on 4 vCPUs (AMD EPYC, Intel Xeon).", "search by a learned potential (OrbMol-v2) plus a model of solvation, 4 runs (5 to 13 atoms): 11 to 217 s each on 16 vCPUs (AMD EPYC).", "relaxation of the lowest candidates by B3LYP-D4 in C-PCM water, in PySCF, 7 runs (5 to 13 atoms): 17 to 236 s each on 4 vCPUs (AMD EPYC).", "vibrations by B3LYP-D4 in C-PCM water, in PySCF, 7 runs (5 to 13 atoms): 11 to 245 s each on 4 vCPUs (AMD EPYC).", "search by a learned potential (OrbMol-v2) plus a model of solvation, 3 runs (5 to 10 atoms): 18 to 195 s each on 4 vCPUs (AMD EPYC)."]}